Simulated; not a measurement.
{"formula": "MnH2Cl2", "space_group": "C2/m", "property": "effective masses", "method": {"name": "r²SCAN+U+rVV10 without spin–orbit coupling or phonons, as the bare bands' conductivity masses, averaged over each edge's carriers at 300 K", "program": "The DFT code and BoltzTraP2 26.3.1", "known_error": "We have no test on magnets, whose masses depend strongly on the functional and the U."}, "notes": ["The layers lie in the ab plane.", "A carrier's mass is the harmonic mean over directions.", "The distance to the next band is the least at one k-point, among the states within 0.1 eV of the edge.", "A density-of-states mass is that of one band with both spins which would hold as many carriers.", "The moments are held in their order, which a real crystal may have lost at 300 K. Another order, even of nearly the same energy, can halve or double a heavy mass.", "Values are capped at 50 mₑ. A heavier mass is only rough, and the interpolation's noise can make it far too light.", "These masses can depend strongly on the U, and with the same U two codes differed by a quarter in one of our tests. Real carriers in such a crystal may hop as small polarons, which are left out.", "Coordinates of k are in the reciprocal axes of the conventional cell.", "The remaining notes are on the crystal's structure and ground state.", "In our tests on five chlorides and bromides, the gap in r²SCAN with a U was up to 1.5 eV too narrow.", "r²SCAN+U+rVV10 can choose the wrong magnetic order, or give one to a crystal that really has none."], "caution": "The crystal's structure or ground state is in some doubt; see the notes after the results.", "structure": {"cell": {"a": 6.384, "b": 3.688, "c": 8.172, "beta": 90.67}, "sites": [["Mn", "2a", 0, 0, 0], ["H", "4i", 0.0561, 0, 0.513], ["Cl", "4i", 0.3309, 0, 0.8294]], "relaxed_in": "r²SCAN+U+rVV10 (U = 1.7 eV on Mn)", "starting_structure": "a calculated one from the Alexandria database"}, "values": {"electron_mass_mₑ": 1.8, "electron_masses_by_direction_mₑ": {"along b": 1.2, "along a": 1.3, "along c": 42}, "electron_mass_within_layers_mₑ": 1.2, "electron_density_of_states_mass_mₑ": 3.3, "effective_density_of_conduction_states_at_300_K_per_cm3": 1.5e+20, "conduction_bottom_at": "zone-boundary point k = (1, 0, −0.5)", "distance_to_the_next_conduction_band_of_its_spin_eV": 0.93, "distance_to_the_conduction_bottom_of_the_other_spin_eV": 1.0, "hole_mass_mₑ": 2.8, "hole_masses_by_direction_mₑ": {"along b": 1.9, "along a": 1.9, "along c": "over 50"}, "hole_mass_within_layers_mₑ": 1.9, "hole_density_of_states_mass_mₑ": 4.6, "effective_density_of_valence_states_at_300_K_per_cm3": 2.5e+20, "valence_top_at": "zone-boundary point k = (0, 0, 0.5)", "distance_to_the_next_valence_band_of_its_spin_eV": 0.0, "distance_to_the_valence_top_of_the_other_spin_eV": 1.34}, "ground_state": {"method": "r²SCAN+U+rVV10", "program": "dft", "energy_above_hull_meV_per_atom": 8, "magnetic_order": "ferromagnetic", "kind_of_order_is_decided_in_this_method": false}, "notes_on_the_results": {"notes": ["Holes, whose edge lies at the zone-boundary point k = (0, 0, 0.5): 1.88 mₑ along b, 1.88 along a and over 3600 along c, with a harmonic mean of 2.82. Within the layers the harmonic mean is 1.88. Their density-of-states mass, that of one band with both spins which would hold as many carriers as all their valleys do, is 4.60 mₑ. Two bands of one spin meet at the edge, to within 5 meV. The other spin's edge lies about 1.34 eV lower.", "The remaining notes are on the crystal's structure and ground state.", "The magnetic order is undecided, since the lowest states are too close to rank with confidence."]}, "run_times": {"this_property": ["r²SCAN+U+rVV10 single point with band energies, 5 runs (5 atoms, 400 k-points, spin-polarised): from 7 s (bands at 164 k-points) to 10 s (bands at 297 k-points) on 16 vCPUs (AMD EPYC), summing to 43 s.", "r²SCAN+U+rVV10 single point with band energies (5 atoms, 400 k-points, bands at 1 k-point, spin-polarised): 14 s on 4 vCPUs (AMD EPYC).", "BoltzTraP2, band interpolation and Boltzmann transport (5 atoms, 4 bands, 679 irreducible k-points): 12 s on 4 vCPUs (Intel Xeon).", "Together these used 13 vCPU-minutes."]}}